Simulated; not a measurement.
{"formula": "Ba2Sn5Ge", "space_group": "I4mm", "property": "relaxed structure and formation energy", "method": {"name": "r²SCAN", "program": "dft", "known_error": "On alloys and other crystals with few anions or none in our tests, it missed measured formation enthalpies by 0.05 eV per atom and volumes by 1.5% on average. Its competing phases and elements may have used any of our builds. Put on one zero, their energies agreed within 0.13 meV per atom in nine of ten, but about one magnetic run in fifty ended in another state."}, "notes": ["A learned potential took the relaxation's first steps, and DFT finished it. No distortion of lower symmetry was looked for, except any that an order of spins or orbitals brings, so the crystal may be unstable against one.", "The values with spin–orbit coupling rest on a further run, with no atom moved. All the others leave it out.", "The hull is built from a list of measured and predicted phases of these elements, in the same method. Most of those were relaxed by a learned potential and then loosely by DFT, which in a few left the potential's cell as it was.", "The states at the Fermi level are averaged over about 0.1 eV.", "A label such as Sn1 counts that element's sites, in the structure's order.", "The formation energy is relative to bcc Ba, grey Sn and diamond Ge.", "Our list of phases has no other structure of this formula, so none was compared.", "r²SCAN puts grey tin, the reference for Sn, about 0.1 eV per atom too far below white tin, the metal (against the real difference in Mehl et al., arXiv:2010.07168). So a metal's formation energy can be about 0.1 eV too high for each Sn atom, as our fit to measured intermetallics also finds, with a wide scatter. That changes its energy above the hull only where elemental Sn is a competing phase."], "values": {"formation_energy_eV_per_atom": -0.409, "energy_above_hull_meV_per_atom": 113, "cohesive_energy_eV_per_atom": 3.44, "band_gap_eV": 0.0, "states_at_fermi_level_per_eV_per_atom": 0.42, "unenhanced_sommerfeld_coefficient_mJ_per_K2_per_mol_of_atoms": 0.99, "density_g_per_cm3": 6.0, "volume_Å3_per_atom": 32.57, "magnetic_order": "none", "formation_energy_with_spin_orbit_eV_per_atom": -0.409, "band_gap_with_spin_orbit_eV": 0.0, "states_at_fermi_level_with_spin_orbit_per_eV_per_atom": 0.41, "dimensions_of_bonding": 3, "is_polar": true, "nearest_neighbours_Å": {"Sn–Ge": 2.96, "Ba–Sn": 3.62}, "neighbours": {"Ba": "10 Sn (2 at 3.62, 4 at 3.71 and 4 at 3.78 Å) and 2 Ge at 3.66 Å", "Sn1": "1 Ge at 2.97 Å, 4 Sn at 3.06 Å and 4 Ba at 3.62 Å", "Sn2": "1 Ge at 2.96 Å, 3 Sn (2 at 3.01 and 1 at 3.06 Å) and 4 Ba (2 at 3.71 and 2 at 3.78 Å) [2 more Sn at 3.70 Å]", "Ge": "5 Sn (4 at 2.96 and 1 at 2.97 Å) and 4 Ba at 3.66 Å"}, "lowest_mixture_of_other_formulas": [{"formula": "BaSn2", "space_group": "P-3m1", "share_of_atoms": 0.75, "formation_energy_eV_per_atom": -0.696, "structure_is_from": "the Materials Project"}, {"formula": "Ge", "share_of_atoms": 0.125}, {"formula": "Sn", "share_of_atoms": 0.125}], "energy_above_that_mixture_meV_per_atom": 113}, "structure": {"cell": {"a": 6.717, "c": 11.549}, "sites": [["Ba", "4b", 0, 0.5, 0], ["Sn", "2a", 0, 0, 0.1169], ["Sn", "8c", 0.2242, 0.2242, 0.7543], ["Ge", "2a", 0, 0, 0.3739]], "relaxed_in": "r²SCAN", "before_relaxation": {"source": "a calculated one from the Alexandria database", "space_group": "I4mm", "cell": {"a": 6.838, "c": 11.244}, "sites": [["Ba", "4b", 0, 0.5, 0], ["Sn", "2a", 0, 0, 0.1088], ["Sn", "8c", 0.2281, 0.2281, 0.7539], ["Ge", "2a", 0, 0, 0.3773]]}}, "notes_on_the_results": {"notes": ["No moments survive from a start with parallel spins."]}, "run_times": {"relaxation_and_ground_state": ["The learned potential PET-MAD, first guess at the structure, which DFT may not use (8 atoms): 13 s on 4 vCPUs (Intel Xeon).", "r²SCAN single point, 4 runs (8 atoms): from 13 s (147 k-points, light settings) to 29 s (432 k-points) on 4 vCPUs (Intel Xeon), summing to 80 s.", "r²SCAN relaxation (8 atoms, 144 k-points, 6 steps): 27 s on 4 vCPUs (Intel Xeon).", "r²SCAN relaxation (8 atoms, 432 k-points, 4 steps): 23 s on 16 vCPUs (Intel Xeon).", "r²SCAN single point with band energies (8 atoms, 200 k-points, bands at 90 k-points): 14 s on 16 vCPUs (Intel Xeon).", "r²SCAN single point with density of states (8 atoms, 75 k-points, 600-point k-mesh for the density of states): 26 s on 4 vCPUs (Intel Xeon).", "r²SCAN+SOC single point with density of states (8 atoms, 75 k-points, 600-point k-mesh for the density of states): 46 s on 16 vCPUs (Intel Xeon).", "Together these used 32 vCPU-minutes."]}}